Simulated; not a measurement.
{"title": "Diffusion of Cd through TaSi₂, by Si vacancies", "series": ["Cd in silicides, on a non-metal's site", "Guests in TaSi₂, on the Si site"], "method": "Plane-wave PAW DFT in our DFT code, in a neutral periodic cell of the ideal crystal, of fixed size, at 0 K, with no zero-point energy or spin–orbit coupling. The learned potential PET-OMat-S 1.0 proposed starting structures, and gives none of the values. r²SCAN relaxed them with quicker settings: a 2×2×2 k-mesh, a smearing of 0.2 eV, coarser grids, larger cores for a host's late metals, and plane waves that fade out around 390 eV. r²SCAN's energies are single points at those structures, on a 5×5×5 mesh (interpolated from a coarser one) with that cutoff at 390 eV and a search for lower electronic and magnetic states, and are extrapolated from a smearing of 0.1 eV to none. PBEsol, RPBE and optB86b-vdW gave single points on the coarse mesh, with spin only where r²SCAN has moments and with those structures stretched to each one's own lattice, and take r²SCAN's correction for the mesh. Tantalum has 13 valence electrons.", "search": "The potential found 26 forms and tried 68 paths between them. r²SCAN then made 18 relaxations, screened the saddles that could matter by single points, and made 13 climbing-image elastic bands, from bent starts. No saddle's vibrations were calculated. The search allows one vacancy, within 5.5 Å of the guest, and at most one host atom on a wrong site, so it leaves out clusters of vacancies. This is diffusion through the perfect lattice, while in a real film grain boundaries are often much faster.", "definitions": "The migration barrier is the highest saddle of the lowest path found on which the guest can travel without end, over the defect's lowest form. The pair has to travel as a whole, so the vacancy must also get round the guest, or leave it and come back. A binding energy is positive where the two attract. The activation energies are the highest saddle over the lone guest on its site, with and without the cost of making the vacancy, and hold at low temperature while few guests are paired. But where a vacancy costs less than the binding energy, most guests on these sites are paired in equilibrium, so the one with equilibrium vacancies counts from the pair, and equals the migration barrier. Clusters aren't allowed for. A guest that prefers another sort of site has to pay that difference too. A removed host atom goes to a reservoir at either of two limits. Each is where the host meets that pure element (body-centred cubic Ta; diamond-cubic Si) or, if that comes first, where the other element's vacancies cost nothing. Each method has its own limits, which are named as in r²SCAN. These are outer bounds, which ignore antisites, the host's other compounds and any that the guest would form. A relaxation volume is by how much the defect would swell the crystal at a fixed shape (which the bulk modulus also assumes), and directions are on the conventional cell's three axes.", "known_errors": "Against measurements, the main method's activation energies with equilibrium vacancies, taken at a pure element's chemical potential or midway between the two and not at these records' narrower limits, were 51% off on average (2.25 eV, and at worst 101% too high, for Mo in MoSi₂) for 10 cases in TiC, ZrC, NbC, NiAl, MoSi₂, TiSi₂, CoSi₂ and TiN, and 9 were too high. That misses our mark for the values. The other functionals erred alike. The cell's size and the search's limits explain a part. The rest, which wasn't tested, is probably that real samples are off stoichiometry, and diffuse by clusters of defects or along boundaries. So diffusion in a real film may be many decades faster. The barrier wasn't checked apart from the other terms. In tests, a final mesh 1.6 times as dense moved 9 barriers by 0.01 eV on average (0.4% of their size, and 0.03 eV at most), and 21 vacancies' formation energies by 0.03 eV on average (1.4% of their size, and 0.13 eV at most). Cells of twice the size moved 14 barriers by 0.09 eV on average (3.0% of their size, and 0.39 eV at most), and 12 vacancies' formation energies by 0.07 eV on average (2.3% of their size, and 0.29 eV at most). VASP in our DFT code's place moved 7 barriers by 0.01 eV on average (0.3% of their size, and 0.02 eV at most), and 4 vacancies' formation energies by 0.01 eV on average (0.3% of their size, and 0.02 eV at most). The search can miss a lower path or form. Of 53 routes that a test searched again, twice as hard and with other potentials, 4 ended with a saddle or a resting form over 0.1 eV lower, and 2 with one that much higher, by up to 23% of the barrier. Binding energies are less sure in proportion. The denser mesh moved 7 of them by 0.03 eV on average (9% of their size, and 0.06 eV at most), and the larger cells moved 10 by 0.04 eV (10%, and 0.14 eV at most).", "host": {"name": "TaSi₂", "structure": "CrSi₂ type", "space_group": "P6_222 (180)", "r²SCAN lattice constants, Å": [4.777, 4.777, 6.556], "r²SCAN bulk modulus, GPa": 196, "supercell": "162 sites, at least 13.11 Å from their images", "formation energy, eV per atom": {"r²SCAN": -0.46, "PBEsol": -0.58, "RPBE": -0.44, "optB86b-vdW": -0.45}, "r²SCAN mean Bader charges, e": {"Ta": 0.94, "Si": -0.47}, "r²SCAN chemical potentials, in eV from the pure elements'": {"Ta-rich": {"Ta": 0.0, "Si": -0.69}, "Si-rich": {"Ta": -1.38, "Si": 0.0}}}, "values": {"migration barrier, eV": {"r²SCAN": 0.98, "PBEsol": 0.96, "RPBE": 0.95, "optB86b-vdW": 0.93}, "vacancy's formation energy, eV": {"against pure Si": {"r²SCAN": 1.99, "PBEsol": 2.31, "RPBE": 1.81, "optB86b-vdW": 1.97}, "Ta-rich": {"r²SCAN": 1.3, "PBEsol": 1.44, "RPBE": 1.15, "optB86b-vdW": 1.29}, "Si-rich": {"r²SCAN": 1.99, "PBEsol": 2.31, "RPBE": 1.81, "optB86b-vdW": 1.97}}, "activation energy with equilibrium vacancies, eV": {"Ta-rich": {"r²SCAN": 2.11, "PBEsol": 2.26, "RPBE": 1.94, "optB86b-vdW": 2.09}, "Si-rich": {"r²SCAN": 2.8, "PBEsol": 3.13, "RPBE": 2.61, "optB86b-vdW": 2.77}}, "binding energy of the lowest pair, eV": {"r²SCAN": 0.17, "PBEsol": 0.14, "RPBE": 0.15, "optB86b-vdW": 0.13}, "activation energy at a fixed concentration of vacancies, eV": {"r²SCAN": 0.81, "PBEsol": 0.82, "RPBE": 0.79, "optB86b-vdW": 0.8}, "r²SCAN binding energy of a pair 5.41 Å apart, partly with the quicker settings, eV": -0.02, "the path's highest hop that moves the guest": {"in which": "the guest moves 2.33 Å", "its top over the lowest pair, eV": {"r²SCAN": 0.93, "PBEsol": 0.89, "RPBE": 0.82, "optB86b-vdW": 0.81}}, "directions": "That barrier is for travel within the (0 0 1) plane or any equivalent. A vacancy that goes further than 5.5 Å from the guest wasn't tried, and might open more directions at that barrier.", "migration barrier in all three dimensions (an upper bound), eV": {"r²SCAN": 1.08, "PBEsol": 1.01, "RPBE": 0.96, "optB86b-vdW": 0.94}, "agreement": "r²SCAN, PBEsol, RPBE and optB86b-vdW put the migration barrier from 0.93 to 0.98 eV, a spread of 5% of r²SCAN's value."}, "rates": {"about": "Each is log₁₀ of a rate in s⁻¹, as ν exp(−E/kT) with that functional's energy. ν is 4.5 THz, the frequency in a sine-shaped well of the limiting hop's r²SCAN height, length and mass. That leaves out the entropy and the number of equivalent hops, which can add two or more decades, and an error of 0.1 eV is 0.75 decades at 400 °C.", "one pair's passages over the highest saddle": {"100 °C": {"r²SCAN": -0.5, "PBEsol": -0.3, "RPBE": -0.1, "optB86b-vdW": 0.1}, "400 °C": {"r²SCAN": 5.3, "PBEsol": 5.5, "RPBE": 5.6, "optB86b-vdW": 5.7}, "800 °C": {"r²SCAN": 8.1, "PBEsol": 8.2, "RPBE": 8.2, "optB86b-vdW": 8.3}}}, "the lowest form, in r²SCAN": {"form": "The guest is on a site of Si, 0.1 Å from its centre. Empty site: Si (2.5 Å from the guest).", "guest's nearest atoms' distances, Å": {"Si": [2.57, 2.57, 2.85, 2.85, 3.03, 3.03], "Ta": [2.74, 2.74, 2.8, 2.8, 3.01]}, "guest's Bader charge, e": -0.11, "guest's Bader volume, Å³": 16.1, "guest's moment, μB": 0.0, "relaxation volume, Å³": 7.3, "atoms around the guest (x y z from it, Å)": "Si 0.06 -1.33 -2.20; Si -1.12 0.72 2.20; Ta 0.13 1.52 -2.28; Ta 1.38 -0.64 2.28; Ta -2.32 1.56 0.01; Ta 0.18 -2.79 0.00; Si 2.56 -1.25 0.02; Si 0.20 2.85 -0.02; Ta 2.60 1.50 0.00; Si -1.08 -1.90 2.09; Si -2.19 0.01 -2.09; Si 2.55 0.06 -2.17; Si 1.32 2.18 2.17"}, "the highest saddle, in r²SCAN": {"on a hop in which": "an atom of Si moves 2.43 Å", "that atom's nearest atoms' distances, Å": {"Ta": [2.43, 2.45], "Si": [2.5, 2.52, 2.54, 2.56]}, "guest's nearest atoms' distances, Å": {"Si": [2.63, 2.64, 2.76, 2.77, 2.83, 3.17, 3.2, 3.23, 3.23], "Ta": [2.71, 2.71, 2.78, 2.83, 2.85]}, "guest's Bader charge, e": -0.19, "guest's Bader volume, Å³": 15.4, "guest's moment, μB": 0.0, "relaxation volume, Å³": 8.6, "atoms around the guest (x y z from it, Å)": "Si -0.08 -1.39 -2.23; Si -1.24 0.64 2.23; Ta 1.22 -0.74 2.30; Ta -0.04 1.44 -2.30; Si 2.42 -1.33 0.03; Si -2.40 -1.38 0.00; Ta -2.44 1.34 0.01; Si -0.05 2.83 -0.03; Ta -0.03 -2.83 -0.01; Ta 2.46 1.44 0.00; Si -1.21 -1.98 2.16; Si -2.34 -0.04 -2.18; Si 2.39 -0.01 -2.17; Si 1.15 2.11 2.16"}, "path": {"about": "Energies here are r²SCAN's with the quicker settings, over form A, which is the lowest with the final ones. These hops can be repeated without end, and each round advances the guest by 2.39 Å along [0 1 0] on average.", "forms": {"A": {"energy, eV": 0.0, "form": "The guest is on a site of Si, 0.1 Å from its centre. Empty site: Si (2.5 Å from the guest)."}, "B": {"energy, eV": 0.22, "form": "The guest is on a site of Si, 0.05 Å from its centre. Empty site: Si (4.8 Å from the guest)."}, "C": {"energy, eV": 0.24, "form": "The guest is on a site of Si, 0.07 Å from its centre. Empty site: Si (5.5 Å from the guest)."}, "D": {"energy, eV": 0.22, "form": "The guest is on a site of Si, 0.09 Å from its centre. Empty site: Si (4.8 Å from the guest)."}, "E": {"energy, eV": 0.35, "form": "The guest is on a site of Si, 0.26 Å from its centre. Empty site: Si (2.6 Å from the guest)."}}, "hops": [{"from": "A", "to": "B", "in which": "an atom of Si moves 2.5 Å", "top, eV": 0.51}, {"from": "B", "to": "C", "in which": "an atom of Si moves 2.57 Å", "top, eV": 0.79}, {"from": "C", "to": "D", "in which": "an atom of Si moves 2.43 Å", "top, eV": 0.93}, {"from": "D", "to": "E", "in which": "an atom of Si moves 2.54 Å", "top, eV": 0.8}, {"from": "E", "to": "E", "in which": "the guest moves 2.33 Å", "top, eV": 0.9}, {"from": "E", "to": "D", "in which": "an atom of Si moves 2.54 Å", "top, eV": 0.8}, {"from": "D", "to": "C", "in which": "an atom of Si moves 2.43 Å", "top, eV": 0.93}, {"from": "C", "to": "B", "in which": "an atom of Si moves 2.57 Å", "top, eV": 0.79}, {"from": "B", "to": "A", "in which": "an atom of Si moves 2.5 Å", "top, eV": 0.51}]}, "run_times": ["r²SCAN relaxation of the perfect supercell, in our DFT code (162 atoms): 145 s on 16 vCPUs (AMD EPYC).", "r²SCAN single points at the full cutoff, on the fine mesh with a search for lower electronic states, and on the coarse mesh, in our DFT code, 2 runs (161 to 162 atoms): 490 to 557 s each on 32 vCPUs (AMD EPYC).", "single points in PBEsol, RPBE, optB86b-vdW, in our DFT code, 2 runs (161 to 162 atoms): 177 to 196 s each on 8 vCPUs (AMD EPYC).", "relaxations of a reference crystal or molecule in each functional, in our DFT code, 8 runs (1 to 9 atoms): 5 to 43 s each on 8 vCPUs (AMD EPYC, AMD EPYC 9755, Intel Xeon 6975P-C).", "a search for forms and paths with the learned potential PET-OMat-S 1.0, which only proposes structures (161 atoms): 404 s on 8 vCPUs (AMD EPYC).", "a stretch of the search for the lowest path, which is many r²SCAN relaxations and elastic bands, in our DFT code (161 atoms): 291 s on one H100.", "r²SCAN single points at the full cutoff, on the fine mesh with a search for lower electronic states, and on the coarse mesh, in our DFT code, 8 runs (161 to 162 atoms): 33 to 52 s each on one H100.", "single points in PBEsol, RPBE, optB86b-vdW, in our DFT code, 2 runs (161 to 162 atoms): 11 to 46 s each on one H100.", "a search for single sites' forms with the learned potential PET-OMat-S 1.0, which only proposes structures, 2 runs (161 to 162 atoms): 49 to 224 s each on 4 vCPUs (Intel Xeon).", "r²SCAN relaxations of one site, in our DFT code, 2 runs (161 to 162 atoms): 130 to 358 s each on 8 vCPUs (AMD EPYC, AMD EPYC 9755)."]}